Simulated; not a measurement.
{"formula": "Mg4PdPt2Ag", "space_group": "R-3m", "property": "surface energy and work function", "of": {"face": "(0 0 0 1)", "terminations": ["Ag, with Mg at 0.97 Å beneath it as cut", "Mg, with Pt at 0.85 Å beneath it as cut"]}, "method": {"name": "r²SCAN on a slab", "program": "dft", "known_error": "In our r²SCAN tests, work functions were 0.2 eV too low on average and up to 0.7 (37 faces of 16 crystals), and five elements' mean surface energies within 21% of measurement; compounds' are untested."}, "notes": ["The surface stress is rough: in our test on one face of a metal, it went from 0.8 to 1.9 N/m with the mesh and the thickness.", "The cut breaks 22.8 Mg–Ag (2.77 to 2.80 Å), 17.1 Mg–Mg (3.24 Å), 17.1 Pt–Ag (3.17 Å) and 11.4 Mg–Pt (2.79 Å) bonds per nm², for the two new faces together.", "The slab's two sides differ, so its energy and stress are their means, and any pair of numbers is in the order of the terminations.", "The slab is bare and stoichiometric. A learned potential (PET-OMat) chose its cut and starting positions, from which r²SCAN relaxed it, with its middle held. A reconstruction may have been missed, and no other thickness was tried.", "The values leave out spin–orbit coupling."], "structure": {"cell": {"a": 4.497, "c": 22.033}, "sites": [["Mg", "6c", 0, 0, 0.1227], ["Mg", "6c", 0, 0, 0.3727], ["Pd", "3a", 0, 0, 0], ["Pt", "6c", 0, 0, 0.2492], ["Ag", "3b", 0, 0, 0.5]], "relaxed_in": "r²SCAN", "starting_structure": "a calculated one from the Alexandria database", "slab": {"atoms": 16, "thickness_A": 14.7, "surface_cell": {"a": 4.5, "b": 4.5, "gamma": 120.0}}}, "values": {"mean_surface_energy_J_per_m2": 1.18, "work_function_eV": [3.97, 3.41], "mean_tensile_surface_stress_averaged_over_directions_N_per_m": 1.3, "outer_atoms_move_out_from_slab_middle_A": [{"Ag": -0.2}, {"Mg": -0.08}]}, "ground_state": {"method": "r²SCAN", "program": "dft", "energy_above_hull_meV_per_atom": 7, "magnetic_order": "none"}, "notes_on_the_results": {"notes": ["Another cut of this face gives 1.13 J/m²."]}, "run_times": {"this_property": ["The learned potential PET-OMat, first guess at the structure, which DFT may not use (8 atoms): 10 s on 4 vCPUs (AMD EPYC).", "The learned potential PET-OMat, screening and relaxations of candidate slabs, 3 runs (at most 112 atoms): from 51 s (1 face) to 2.1 min (15 faces) on 16 vCPUs, summing to 3.9 min.", "r²SCAN relaxation in a fixed cell, 6 runs (cell with vacuum): from 16 s (16 atoms, 81 k-points, 3 steps) to 3.2 min (48 atoms, 25 k-points, 4 steps) on 16 vCPUs, summing to 8.0 min.", "r²SCAN single point, 10 runs: from 32 s (32 atoms, 91 k-points, cell with vacuum) to 4.5 min (48 atoms, 49 k-points, cell with vacuum) on 16 vCPUs, summing to 15 min.", "r²SCAN single point, 2 runs (8 atoms): 69 s (1,521 k-points) and 2.2 min (1,547 k-points) on 4 vCPUs (Intel Xeon).", "Together these used 7.5 vCPU-hours.", "These runs were for 6 cuts of its faces together."]}}